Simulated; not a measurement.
{"material": "amorphous B₆₇Si₃₃ oxide", "nominal_atomic_percent": {"B": 25.14, "O": 62.48, "Si": 12.38}, "how_its_cells_were_made": "The learned potential PET-MAD-S 1.6 cooled 6 melts of about 100 atoms (starting temperature 3700 to 4500 K) at 100 to 120 K/ps, with its pressure corrected to DFT's, to 45% of their starting temperature, and then to 300 K in a few ps. VASP, in r²SCAN+rVV10 without spin, then relaxed each glass's atoms and volume at 0 K. Springs kept the hot anions from pairing. So fast a quench leaves more disorder than a real glass has, and the composition may really crystallise or unmix.", "cell": "Number 3 of 6. One cell's values scatter about the glass's.", "atoms_in_the_cell": {"B": 26, "O": 65, "Si": 13}, "structure": {"method": "A learned potential's quench, last relaxed in r²SCAN+rVV10 by our DFT code.", "cubic_cell_side_angstrom": 11.147, "positions_angstrom": {"B": [[7.43, 6.26, 2.98], [8.85, 4.26, 2.43], [4.39, 6.52, 5.9], [5.45, 0.33, 4.53], [3.68, 7.54, 1.34], [9.82, 2.72, 0.68], [2.84, 6.72, 10.32], [1.84, 1.12, 2.06], [0.64, 10.37, 2.41], [7.1, 9.79, 1.02], [6.02, 7.8, 1.76], [10.02, 0.85, 3.31], [3.02, 1.56, 8.65], [7.92, 2.15, 3.08], [7.82, 8.17, 10.54], [1.11, 2.91, 0.56], [9.19, 4.84, 9.28], [1.72, 9.06, 8.16], [4.24, 2.5, 5.04], [7.36, 6.41, 8.95], [2.54, 6.25, 2.9], [10.8, 9.2, 9.83], [0.18, 8.54, 6.18], [6.54, 7.26, 5.03], [9.81, 1.43, 7.97], [2.9, 3.89, 3.54]], "O": [[7.15, 7.66, 9.47], [6.34, 6.56, 2.2], [4.9, 10.82, 9.79], [7.53, 6.72, 4.26], [10.54, 4.75, 9.5], [1.24, 6.49, 3.19], [1.45, 4.15, 6.95], [10.8, 8.84, 0.0], [5.26, 6.77, 4.89], [1.14, 1.76, 5.88], [3.41, 0.53, 7.84], [0.84, 9.28, 9.17], [8.73, 1.4, 8.8], [10.75, 1.92, 3.76], [11.0, 6.25, 0.43], [3.05, 9.21, 8.48], [8.65, 7.38, 0.15], [8.45, 5.54, 2.42], [10.5, 2.58, 7.68], [4.81, 1.28, 0.81], [3.84, 4.71, 8.09], [8.4, 3.39, 3.39], [5.02, 1.41, 5.25], [6.28, 5.64, 8.62], [10.22, 0.25, 7.42], [7.5, 9.44, 10.92], [3.8, 2.02, 9.67], [6.64, 2.1, 2.64], [1.37, 8.66, 6.89], [8.66, 0.99, 3.2], [6.88, 8.84, 1.99], [5.31, 9.84, 7.37], [1.73, 6.18, 9.69], [4.08, 6.7, 9.76], [3.98, 3.07, 3.83], [3.71, 3.05, 6.18], [9.73, 3.83, 1.47], [3.39, 7.31, 2.64], [6.93, 11.1, 1.25], [2.03, 2.3, 1.37], [1.31, 0.01, 1.49], [8.66, 6.0, 8.78], [1.16, 9.17, 2.75], [10.21, 7.76, 2.39], [6.88, 8.2, 5.94], [9.62, 9.49, 9.21], [1.37, 4.13, 0.05], [10.12, 8.9, 6.69], [3.33, 5.65, 5.68], [5.06, 0.13, 3.22], [4.61, 7.0, 7.16], [6.46, 1.91, 9.98], [0.17, 8.05, 4.91], [1.78, 2.11, 8.48], [8.31, 3.84, 9.58], [8.7, 2.06, 0.25], [3.11, 5.02, 2.81], [11.05, 2.27, 0.31], [10.59, 10.8, 2.96], [6.32, 10.6, 5.1], [2.7, 7.24, 0.42], [2.04, 1.07, 3.44], [4.91, 8.04, 1.0], [1.65, 3.59, 4.02], [7.89, 10.17, 7.26]], "Si": [[9.44, 9.98, 7.65], [0.39, 7.86, 3.34], [10.14, 7.56, 0.78], [3.04, 4.42, 6.72], [4.19, 10.35, 8.39], [5.83, 0.85, 2.0], [5.04, 1.21, 10.35], [8.02, 2.3, 9.94], [1.12, 2.09, 4.31], [0.56, 5.33, 10.47], [4.71, 6.02, 8.45], [0.91, 2.64, 7.24], [6.59, 9.71, 6.43]]}}, "density": {"method": "The volume that VASP's r²SCAN+rVV10 gave after the learned potential's quench.", "known_error": "It was 4% from the measured density (root mean square) in 45 oxide glasses and dense films.", "g_per_cm3": 2.02}, "thermal_conductivity": {"method": "Calculated by the harmonic theory of Allen and Feldman, in r²SCAN+rVV10 without spin, by our plane-wave PAW DFT code. That relaxed the cell's atoms again at its volume, to 0.003 eV/Å, and found its force constants by perturbation theory, at 500 eV and Γ. They were interpolated to 4×4×4 wavevectors, with the long-ranged forces of the Born charges. A mode's diffusivity sums its couplings to the others by the heat flux, and we gave that sum's delta function a Gaussian's standard deviation of 1.9 meV, which is four spacings of the lower half of the modes. The modes have Bose–Einstein statistics, and the structure is frozen at every temperature. Anharmonicity, the long free paths of sound waves, any electrons' heat and a film's interfaces are left out.", "known_error": "It usually reads low, and it failed its check on films. For about 55 bulk oxide glasses at room temperature, it gave a median 0.8 of the measured value, and 0.65 to 1.1 for eight in ten. About a quarter of those were measured as diffusivities, which we multiplied by our own heat capacities. For 19 oxide and nitride films the median was 0.8 too, but that range was 0.5 to 1.6, and it predicted the changes between one laboratory's films no better than assuming none. In–Zn and In–Ga–Zn oxides read 0.45 to 0.75, and no oxide of Hf or Zr could be checked. Other temperatures are nearly unchecked, and the cold values can be much lower still, as Si₃N₄'s was at 100 K.", "at_300_k_w_per_m_k": 0.66, "along_x_y_and_z_at_300_k_w_per_m_k": [0.725, 0.629, 0.628], "by_temperature_w_per_m_k": {"100 K": 0.324, "150 K": 0.438, "200 K": 0.528, "250 K": 0.601, "300 K": 0.66, "400 K": 0.753, "500 K": 0.82, "600 K": 0.868}}, "dielectric_response": {"method": "Perturbation theory in r²SCAN+rVV10 by our DFT code, on a shifted 2×2×2 mesh, with the ions' part from the harmonic modes at Γ. One soft mode can dominate that part in a cell.", "known_error": "These weren't themselves checked against measurements. In 356 oxide cells both constants were a median 2% above those of a method in VASP, whose static constant erred by about 25% against measured oxides. That one was 1.6 to 1.8 times too high for five of nine films with much La or Zr, and only 0.4 to 0.6 of the four highest measured constants, those of Nb₂O₅, SrTa₂O₆, LaLuO₃ and a bismuth borate.", "electronic_dielectric_constant": 2.16, "static_dielectric_constant": 3.5, "mean_born_charges_e": {"B": 2.21, "O": -1.54, "Si": 3.28}}, "run_times": ["r²SCAN+rVV10 relaxation, perturbation theory with a field and Allen–Feldman sums in our DFT code (104 atoms): 373 s on 16 vCPUs (AMD EPYC)."]}